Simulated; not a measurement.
{"material": "amorphous SiO₂/largely crystalline HfO₂ with an oxide layer of 50% Po and 50% Th", "family": "dipole layers between amorphous silica and largely crystalline hafnia", "design": {"dopant": "Th", "codopant": "Po", "share": 50}, "added_cations_1e14_per_cm2": {"Po": 3.63, "Th": 3.63}, "method": "Learned potentials made this structure. NEP89 quenched the two films, and PET-MAD relaxed them, and then, with every mass set to 25 u, melted the middle of the stack at 5000 K, held it at 3200 K for 4.5 ps, cooled it to 1400 K in 9 ps and then to 100 K, and relaxed it. r²SCAN at 500 eV (PAW, Γ point, dipole correction) then relaxed it for up to 12 steps, towards 0.12 eV/Å. Atoms tagged 0 stayed where the potentials put them, and those tagged 2 moved as one body. The undoped stacks' and crystalline oxides' values were calculated beforehand in the DFT code, with the same PAW files. A threshold shift is the vacuum step of a blank, which is the same stack with a layer of HfO₂, less this stack's.", "check_against_measurements": "This method missed its check: for six elements, differences between mean shifts were 0.32 V off, where 0.25 was allowed and predicting no change gives 0.44. That supports a large change's direction, and not its size. The other quantities are unchecked. No measured shift was compared for Po. No measured shift was compared for Th.", "limits": "There is no silicon channel, gate metal or fixed charge, and the layer was put at the interface by hand. The potentials have no explicit long-range electrostatics. PET-MAD's energies favour large dipoles more than r²SCAN's do, so it probably exaggerates differences between layers. The slab's free faces can set its gap. The melt's height is fixed by an assumed volume for each oxide, which the added thickness mostly repeats.", "note": "This is one small glass. Its step scatters from glass to glass by 0.6 to 1.2 V, depending on the layer, so only the mean of many is a prediction. A state's shares are as the DFT code divides it among the atoms, and another division would give other shares.", "zero_of_the_shifts": "The blank only adds HfO₂ to HfO₂, which should shift nothing, yet its vacuum step lies 0.26 ± 0.05 V from that of the stack with no layer, for an unknown cause. So the zero of these shifts is unsure by about that much, and those from the blank were mostly more negative than the measured ones.", "threshold_shift_of_all_cells_V": {"mean": -0.834, "standard_error": 0.07, "cells": 127, "mean_from_the_stack_with_no_layer": -0.569}, "r2SCAN": {"vacuum_step_hafnia_less_silica_eV": -0.894, "slab_gap_eV": 2.213, "highest_filled_state_shares": {"O": 0.95, "Si": 0.01, "Hf": 0.03, "Po": 0.0, "Th": 0.01}, "lowest_empty_state_shares": {"O": 0.47, "Si": 0.01, "Hf": 0.01, "Po": 0.51, "Th": 0.01}, "threshold_shift_V": -1.012, "largest_force_left_eV_per_angstrom": 0.077, "dopants": {"Po": {"effective_coordination_number": 3.26, "oxygen_bond_angstrom": 2.05, "share_of_its_oxygens_on_Si": 0.36, "share_of_its_oxygens_on_Hf": 0.27}, "Th": {"effective_coordination_number": 5.21, "oxygen_bond_angstrom": 2.297, "share_of_its_oxygens_on_Si": 0.32, "share_of_its_oxygens_on_Hf": 0.47}}, "Si_O_Si_bridges": 41, "oxygens_on_one_Si": 14, "O_O_bonds": 0}, "structure_from_the_learned_potentials": {"cell_angstrom": [10.5, 10.5, 30.0], "elements": "O O O O O Si O Si O O O O Si O Si O Si O Si O O O O Si O Si Si Si O Si O O O Si O Si Si O Si Si O O Si O O Si O Si O O O O O O O Si Si O O O O Si O O O O O O Si O O Si O Hf O O O O Hf Hf O O Hf O O Hf O O Hf O Hf O O O O O Hf O Hf O O O O O O O Hf O O O Hf Hf Hf O O Hf O Hf Hf O O O Hf Hf Hf O O O O O O Hf Hf Hf O O Hf O O O O O O Hf O O Po O O Th O Po O O O O Po Po Th Th O O Th O O O O O", "tags": "000101110101011001100000000101101110000000101101110011000101111110111101122221211211221121212222121122221221211221121212221111222112111211111212111111111111111111111111", "positions_angstrom": [[1.98, 3.914, 8.064], [7.871, 2.614, 8.182], [5.545, 5.747, 6.686], [1.518, 5.839, 17.305], [4.013, 0.08, 6.106], [0.743, 0.176, 12.151], [9.875, 4.726, 12.581], [0.75, 5.167, 11.94], [9.98, 6.447, 5.304], [8.613, 2.951, 14.2], [4.756, 4.007, 8.453], [3.65, 4.642, 10.755], [0.583, 4.335, 8.793], [7.717, 9.702, 11.981], [3.485, 9.886, 12.136], [0.914, 9.46, 9.043], [7.845, 2.907, 6.567], [0.883, 6.789, 12.146], [2.08, 10.5, 9.649], [8.814, 4.104, 6.045], [8.344, 1.584, 5.731], [6.611, 7.559, 8.363], [1.002, 4.284, 5.65], [5.262, 9.753, 6.722], [1.362, 9.98, 6.529], [8.335, 0.04, 6.254], [10.143, 5.045, 6.144], [8.163, 10.227, 10.428], [5.351, 8.254, 6.098], [7.121, 8.132, 11.877], [2.731, 4.382, 15.543], [2.798, 0.661, 8.357], [1.444, 8.58, 16.537], [5.187, 2.035, 12.131], [6.162, 4.79, 10.867], [9.176, 7.733, 5.942], [5.084, 4.227, 6.884], [10.095, 8.07, 7.239], [2.203, 3.553, 6.476], [0.196, 9.522, 7.594], [6.27, 3.27, 6.316], [4.989, 9.603, 8.309], [3.575, 4.566, 12.365], [9.394, 0.018, 7.509], [8.923, 1.11, 10.296], [5.01, 4.012, 10.068], [2.123, 1.965, 6.171], [4.748, 7.356, 13.542], [4.54, 7.547, 15.122], [5.041, 2.426, 10.559], [6.756, 10.362, 6.593], [8.835, 9.25, 5.325], [6.689, 2.074, 12.702], [5.975, 8.184, 10.712], [10.26, 2.956, 8.966], [2.582, 0.539, 6.758], [6.294, 7.138, 6.815], [2.138, 10.31, 12.947], [7.734, 7.048, 6.134], [6.349, 7.558, 13.189], [8.4, 3.567, 10.653], [1.467, 4.356, 16.555], [4.572, 0.547, 12.376], [5.086, 5.836, 17.45], [1.278, 0.894, 10.748], [10.331, 5.324, 7.747], [2.002, 4.462, 12.667], [0.747, 5.024, 10.262], [8.805, 2.558, 9.524], [8.391, 7.097, 11.703], [3.7, 4.014, 6.067], [6.103, 8.868, 9.233], [0.142, 10.458, 18.6], [1.764, 7.41, 23.168], [5.261, 0.727, 24.696], [0.013, 1.041, 22.87], [5.26, 3.534, 24.634], [5.403, 2.61, 16.612], [8.764, 2.16, 23.163], [8.628, 3.802, 16.147], [8.646, 10.108, 20.21], [1.761, 0.728, 24.691], [3.69, 3.513, 20.556], [5.229, 7.618, 21.072], [5.265, 8.788, 24.642], [5.265, 7.411, 23.173], [6.519, 10.237, 15.144], [1.959, 10.314, 20.321], [3.514, 10.076, 24.268], [1.756, 7.759, 21.02], [0.015, 10.078, 24.266], [7.163, 1.999, 19.034], [3.513, 1.042, 22.876], [8.764, 5.975, 24.694], [5.259, 5.974, 24.696], [7.018, 8.819, 22.691], [1.616, 1.477, 18.776], [0.013, 6.294, 22.874], [8.85, 0.917, 18.452], [0.005, 7.758, 19.041], [1.762, 5.974, 24.689], [3.513, 6.294, 22.874], [1.76, 3.535, 24.629], [7.013, 6.295, 22.881], [3.465, 7.8, 19.02], [3.507, 3.564, 22.679], [0.011, 4.824, 24.258], [5.299, 9.993, 20.054], [0.013, 8.815, 22.688], [0.259, 5.332, 19.731], [10.257, 3.617, 20.587], [3.51, 4.824, 24.26], [5.262, 2.16, 23.167], [8.754, 2.322, 21.156], [7.137, 4.816, 15.073], [7.015, 10.077, 24.272], [3.593, 2.14, 19.135], [1.762, 2.159, 23.16], [7.063, 8.827, 20.506], [1.767, 8.786, 24.637], [8.762, 3.536, 24.632], [0.008, 3.565, 22.675], [1.728, 6.605, 19.139], [5.032, 6.384, 19.303], [0.054, 9.192, 20.375], [8.672, 1.75, 16.565], [7.012, 3.568, 22.681], [7.014, 1.045, 22.882], [8.765, 8.787, 24.645], [10.194, 2.377, 19.033], [2.884, 0.374, 17.39], [7.012, 4.825, 24.265], [7.048, 3.329, 20.561], [3.527, 9.07, 20.594], [8.765, 7.645, 21.005], [8.768, 0.728, 24.693], [8.883, 6.272, 19.121], [1.702, 2.707, 20.822], [5.289, 2.331, 21.127], [7.362, 9.962, 17.863], [1.634, 3.059, 17.514], [3.522, 8.818, 22.686], [8.959, 7.208, 17.097], [8.765, 7.414, 23.174], [3.154, 9.674, 10.55], [10.486, 4.414, 15.843], [3.228, 9.445, 15.95], [8.352, 4.77, 17.873], [4.322, 5.807, 13.178], [5.275, 1.029, 18.102], [8.452, 4.799, 20.518], [6.884, 8.665, 16.35], [4.908, 9.272, 17.149], [9.037, 9.095, 15.228], [6.966, 7.301, 19.119], [5.533, 4.628, 20.122], [10.189, 7.641, 10.627], [10.315, 7.543, 15.7], [8.284, 0.855, 14.173], [7.723, 4.381, 12.547], [10.242, 0.942, 13.09], [3.923, 8.462, 12.722], [4.92, 4.568, 15.732], [3.151, 5.31, 19.82], [8.826, 8.935, 9.74], [6.82, 10.3, 9.566], [0.012, 9.266, 11.776], [4.368, 3.245, 12.964]]}, "structure_after_r2SCAN": {"cell_angstrom": [10.5, 10.5, 30.0], "elements": "O O O O O Si O Si O O O O Si O Si O Si O Si O O O O Si O Si Si Si O Si O O O Si O Si Si O Si Si O O Si O O Si O Si O O O O O O O Si Si O O O O Si O O O O O O Si O O Si O Hf O O O O Hf Hf O O Hf O O Hf O O Hf O Hf O O O O O Hf O Hf O O O O O O O Hf O O O Hf Hf Hf O O Hf O Hf Hf O O O Hf Hf Hf O O O O O O Hf Hf Hf O O Hf O O O O O O Hf O O Po O O Th O Po O O O O Po Po Th Th O O Th O O O O O", "tags": "000101110101011001100000000101101110000000101101110011000101111110111101122221211211221121212222121122221221211221121212221111222112111211111212111111111111111111111111", "positions_angstrom": [[1.98, 3.914, 8.064], [7.871, 2.614, 8.182], [5.545, 5.747, 6.686], [1.314, 5.996, 17.066], [4.013, 0.08, 6.106], [0.751, 0.2, 12.152], [9.842, 4.83, 12.553], [0.733, 5.195, 11.92], [9.98, 6.447, 5.304], [8.561, 3.006, 14.123], [4.756, 4.007, 8.453], [3.602, 4.601, 10.695], [0.583, 4.335, 8.793], [7.72, 9.71, 11.953], [3.483, 9.874, 12.086], [0.914, 9.46, 9.043], [7.845, 2.907, 6.567], [0.932, 6.806, 12.131], [2.07, 10.503, 9.641], [8.814, 4.104, 6.045], [8.344, 1.584, 5.731], [6.611, 7.559, 8.363], [1.002, 4.284, 5.65], [5.262, 9.753, 6.722], [1.362, 9.98, 6.529], [8.335, 0.04, 6.254], [10.143, 5.045, 6.144], [8.172, 10.237, 10.403], [5.351, 8.254, 6.098], [7.119, 8.148, 11.859], [2.54, 4.505, 15.353], [2.798, 0.661, 8.357], [1.289, 8.653, 16.363], [5.176, 2.018, 12.091], [6.108, 4.82, 10.849], [9.176, 7.733, 5.942], [5.084, 4.227, 6.884], [10.095, 8.07, 7.239], [2.203, 3.553, 6.476], [0.196, 9.522, 7.594], [6.27, 3.27, 6.316], [4.989, 9.603, 8.309], [3.524, 4.53, 12.296], [9.394, 0.018, 7.509], [8.919, 1.129, 10.295], [4.995, 4.003, 10.051], [2.123, 1.965, 6.171], [4.72, 7.335, 13.46], [4.495, 7.523, 15.023], [5.038, 2.415, 10.523], [6.756, 10.362, 6.593], [8.835, 9.25, 5.325], [6.669, 2.079, 12.657], [5.979, 8.198, 10.696], [10.26, 2.956, 8.966], [2.582, 0.539, 6.758], [6.294, 7.138, 6.815], [2.154, 10.306, 12.93], [7.734, 7.048, 6.134], [6.333, 7.527, 13.139], [8.38, 3.607, 10.621], [1.272, 4.49, 16.354], [4.573, 0.528, 12.322], [4.913, 5.918, 17.264], [1.294, 0.91, 10.745], [10.331, 5.324, 7.747], [1.961, 4.418, 12.61], [0.731, 5.059, 10.24], [8.8, 2.575, 9.524], [8.403, 7.139, 11.689], [3.7, 4.014, 6.067], [6.112, 8.877, 9.22], [-0.073, 10.599, 18.433], [1.53, 7.55, 22.931], [5.028, 0.867, 24.459], [-0.22, 1.181, 22.632], [5.026, 3.674, 24.397], [5.237, 2.663, 16.376], [8.531, 2.3, 22.926], [8.432, 3.872, 16.045], [8.427, 10.228, 20.046], [1.528, 0.868, 24.454], [3.468, 3.657, 20.333], [5.005, 7.755, 20.837], [5.031, 8.927, 24.405], [5.031, 7.551, 22.935], [6.402, 10.201, 14.915], [1.763, 10.45, 20.108], [3.281, 10.216, 24.03], [1.529, 7.892, 20.786], [-0.219, 10.218, 24.028], [6.923, 2.138, 18.819], [3.279, 1.182, 22.639], [8.53, 6.115, 24.456], [5.025, 6.114, 24.458], [6.784, 8.959, 22.454], [1.39, 1.628, 18.588], [-0.221, 6.434, 22.636], [8.625, 1.043, 18.351], [-0.22, 7.91, 18.817], [1.528, 6.114, 24.452], [3.279, 6.434, 22.636], [1.526, 3.674, 24.391], [6.779, 6.435, 22.643], [3.237, 7.941, 18.779], [3.273, 3.704, 22.441], [-0.223, 4.963, 24.021], [5.07, 10.129, 19.841], [-0.221, 8.954, 22.45], [0.034, 5.46, 19.47], [10.03, 3.764, 20.364], [3.276, 4.964, 24.022], [5.028, 2.3, 22.93], [8.523, 2.451, 20.9], [6.983, 4.86, 14.927], [6.781, 10.217, 24.034], [3.366, 2.291, 18.902], [1.528, 2.299, 22.923], [6.831, 8.95, 20.281], [1.533, 8.925, 24.4], [8.528, 3.676, 24.395], [-0.226, 3.705, 22.438], [1.498, 6.75, 18.91], [4.791, 6.514, 19.078], [-0.155, 9.32, 20.17], [8.491, 1.808, 16.431], [6.778, 3.708, 22.444], [6.78, 1.185, 22.645], [8.531, 8.926, 24.408], [9.982, 2.528, 18.802], [2.671, 0.483, 17.165], [6.778, 4.965, 24.027], [6.824, 3.499, 20.326], [3.306, 9.194, 20.37], [8.523, 7.76, 20.767], [8.534, 0.868, 24.456], [8.65, 6.389, 18.93], [1.473, 2.84, 20.589], [5.071, 2.478, 20.886], [7.16, 10.075, 17.688], [1.426, 3.2, 17.314], [3.288, 8.958, 22.449], [8.813, 7.16, 16.883], [8.531, 7.554, 22.936], [3.139, 9.656, 10.512], [10.261, 4.554, 15.714], [3.025, 9.542, 15.808], [8.067, 4.802, 17.781], [4.278, 5.785, 13.086], [5.066, 1.152, 17.938], [8.251, 4.956, 20.376], [6.659, 8.732, 16.222], [4.723, 9.367, 16.964], [8.985, 9.139, 15.107], [6.733, 7.447, 18.871], [5.294, 4.78, 19.929], [10.192, 7.665, 10.657], [10.181, 7.556, 15.542], [8.267, 0.88, 14.162], [7.69, 4.407, 12.526], [10.266, 0.98, 13.091], [3.91, 8.434, 12.627], [4.746, 4.631, 15.558], [2.917, 5.446, 19.58], [8.859, 8.959, 9.722], [6.83, 10.308, 9.54], [0.031, 9.284, 11.776], [4.317, 3.217, 12.912]]}, "run_times": ["melt and quench of 2 cells with the learned potential PET-MAD, 64 runs (168 atoms): 4,283 to 6,099 s each on 4 vCPUs (AMD EPYC).", "r²SCAN relaxation, 128 runs (168 atoms): 510 to 3,477 s each on 16 vCPUs (AMD EPYC, Intel Xeon).", "HSE06 single point, 4 runs (168 atoms): 760 to 1,526 s each on 16 vCPUs (AMD EPYC, Intel Xeon)."]}